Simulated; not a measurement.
{"series": "MoO2Br2* → MoO2Br* + Br* on tetragonal MoSi₂(112)", "what_changes": "the layer that covers the face", "about": "These values are gathered from the members' own records, and the series may have further members that aren't given here. A pair of members is compared in the methods that have both. The methods disagree on it if two put it in opposite orders, each by more than any stated margin, and it's otherwise too close to tell if one is within that margin. Signs are counted likewise. A percentage is null where the mean size is within the margin. Agreement between methods doesn't show that they're right.", "quantities": [{"quantity": "the top above the free molecule, in eV", "methods_and_checks": ["Plane-wave PAW DFT. rev-vdW-DF2 made the structures and vibrations, from starts that learned potentials proposed, and r²SCAN+rVV10, optB88-vdW and RPBE are single points on those structures. optB88-vdW is close kin to rev-vdW-DF2, so their agreement shows little. RPBE has no dispersion, so it binds large fragments too weakly, to the slab and to each other. A star marks what is adsorbed. Energies are electronic, with no zero-point energy unless they say so. PET-MAD ran with D3 dispersion. A covered cell keeps its whole layer, and no barrier to getting through that is counted. Against 15 barriers of small molecules on Ru, Rh, Ir and NiAl, derived from measurements (three are those of functionals that match molecular beams, one of them RPBE), the mean absolute error was 0.41 eV (46% of the mean size) in rev-vdW-DF2, 0.50 (55%) in r²SCAN+rVV10, 0.35 (39%) in optB88-vdW and 0.16 (18%) in RPBE. On average rev-vdW-DF2 put the 7 from the gas 0.56 eV (77%) too low, the 5 splittings on the surface 0.29 eV (31%) too low and the 3 recombinations 0.28 eV (22%) too high. In rev-vdW-DF2, 29 differences between them of over 0.2 eV (0.87 on average) were 58% off, and 86% had the right sign. So rev-vdW-DF2 missed our pass mark (0.2 eV and 25%, with differences under 50% off and 85% right in sign). RPBE met it. Trends between faces are barely tested. No measured case had a halogen, a precursor or a large ligand, or was on Mo or a silicide. That check is of clean faces. Among spectators only two values were checked, water's binding among O on Ru and CO's barrier to burning among O on Rh (with 0.44 of a layer, against the measured 0.5), and the mean absolute error was 0.18 eV (20% of the mean size) in rev-vdW-DF2, 0.33 (37%) in r²SCAN+rVV10, 0.18 (21%) in optB88-vdW and 0.27 (30%) in RPBE. These are too few for a pass."], "members": [{"member": "none", "rev-vdW-DF2": -2.93, "r²SCAN+rVV10": -3.42, "optB88-vdW": -2.95, "RPBE": -1.32}, {"member": "N(CH3)2*, 5 in the cell, or 4.0 a nm²", "note": "Its own record lists doubts.", "rev-vdW-DF2": -2.27, "r²SCAN+rVV10": -2.85, "optB88-vdW": -2.47, "RPBE": 0.47}, {"member": "I*, 7 in the cell, or 5.6 a nm²", "note": "Its own record lists doubts. ", "rev-vdW-DF2": -1.09, "r²SCAN+rVV10": -1.5, "optB88-vdW": -1.25, "RPBE": 1.68}, {"member": "Br*, 8 in the cell, or 6.5 a nm²", "note": "On the lowest proposed path DFT found no saddle, and its products relaxed straight back to the reactants. The path may rise further, so the barrier is a lower bound for it. Its own record lists doubts. ", "r²SCAN+rVV10": -1.5, "optB88-vdW": -1.23, "RPBE": 1.51}, {"member": "CH3*, 8 in the cell, or 6.5 a nm²", "note": "Its own record lists doubts. ", "rev-vdW-DF2": -1.07, "r²SCAN+rVV10": -1.39, "optB88-vdW": -1.29, "RPBE": 1.67}, {"member": "H*, 9 in the cell, or 7.3 a nm²", "note": "Its own record lists doubts. ", "rev-vdW-DF2": -2.06, "r²SCAN+rVV10": -2.38, "optB88-vdW": -2.1, "RPBE": -0.06}, {"member": "Cl*, 10 in the cell, or 8.1 a nm²", "note": "Its own record lists doubts. ", "rev-vdW-DF2": 0.69, "r²SCAN+rVV10": 0.65, "optB88-vdW": 0.58, "RPBE": 3.43}, {"member": "O*, 15 in the cell, or 12.1 a nm²", "note": "Its own record lists doubts. ", "rev-vdW-DF2": 0.39, "r²SCAN+rVV10": -0.24, "optB88-vdW": 0.31, "RPBE": 2.46}, {"member": "Si*, 21 in the cell, or 16.9 a nm²", "note": "Its own record lists doubts. ", "r²SCAN+rVV10": -2.87, "optB88-vdW": -2.53, "RPBE": -1.13}, {"member": "Mo*, 24 in the cell, or 19.4 a nm²", "note": "On the lowest proposed path DFT couldn't converge this step's saddle, so the barrier is only an estimate, which may be too high or too low. Its own record lists doubts. ", "rev-vdW-DF2": -7.4, "r²SCAN+rVV10": -8.08, "optB88-vdW": -7.38, "RPBE": -5.49}]}]}